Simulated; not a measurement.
{"formula": "PbSiO3", "space_group": "P2/c", "property": "relaxed structure and ground state", "method": {"name": "PBE", "program": "VASP 6.6.1", "in_general": "The crystal is relaxed with density functional theory in VASP, a plane-wave PAW code, using PBE, a GGA functional, with spin. DFT starts from a learned potential's guess (PET-MAD or PET-OMat) where that lies near the starting structure, and from the starting structure too where the guess goes far. A few collinear magnetic orders are tried wherever a moment survives, and the relaxation keeps the starting symmetry unless such an order lowers it. All this is at 0 K, for perfectly ordered crystals, without zero-point energy, spin–orbit coupling, a Hubbard U or long-range dispersion forces. VASP gives the energies, forces and stresses, and our own optimiser moves the atoms and the cell, with the stress corrected for the finite cutoff.", "caveats": ["Spin–orbit coupling, which is left out, may narrow this gap. In our tests on 186 insulators with lead, pooled over methods from PBE and r²SCAN to hybrids and G₀W₀, it took 0.3 eV off the gap in the median, and up to 1.4."]}, "values": {"volume_Å3_per_atom": 15.75, "density_g_per_cm3": 5.97, "formation_energy_eV_per_atom": -2.155, "band_gap_eV": 3.18, "least_direct_gap_eV": 3.21, "magnetic_order": "none"}, "structure": {"cell": {"a": 11.411, "b": 7.182, "c": 13.252, "beta": 119.54}, "sites": [["Pb", "4g", 0.131, 0.4492, 0.1797], ["Pb", "4g", 0.2005, 0.1878, 0.8985], ["Pb", "4g", 0.4307, 0.1217, 0.3432], ["Si", "4g", 0.1378, 0.0927, 0.6058], ["Si", "4g", 0.2471, 0.3218, 0.4621], ["Si", "4g", 0.4654, 0.3668, 0.8464], ["O", "2a", 0, 0, 0], ["O", "2f", 0.5, 0.7314, 0.25], ["O", "4g", 0.1012, 0.2103, 0.6938], ["O", "4g", 0.1416, 0.4635, 0.3609], ["O", "4g", 0.1798, 0.262, 0.5433], ["O", "4g", 0.2465, 0.0732, 0.1631], ["O", "4g", 0.2753, 0.137, 0.4061], ["O", "4g", 0.3652, 0.4555, 0.291], ["O", "4g", 0.3869, 0.4388, 0.5457], ["O", "4g", 0.4038, 0.2038, 0.8932]], "relaxed_in": "PBE", "starting_structure": "a measured one from the Crystallography Open Database", "before_relaxation": {"space_group": "P2/c", "cell": {"a": 11.23, "b": 7.08, "c": 12.951, "beta": 119.57}, "sites": [["Pb", "4g", 0.1292, 0.4333, 0.1739], ["Pb", "4g", 0.199, 0.1959, 0.9001], ["Pb", "4g", 0.4373, 0.1143, 0.3469], ["Si", "4g", 0.1378, 0.093, 0.6086], ["Si", "4g", 0.2494, 0.3176, 0.4616], ["Si", "4g", 0.4641, 0.3746, 0.8461], ["O", "2a", 0, 0, 0], ["O", "2f", 0.5, 0.7249, 0.25], ["O", "4g", 0.1005, 0.2065, 0.6964], ["O", "4g", 0.1399, 0.4503, 0.3538], ["O", "4g", 0.1842, 0.2542, 0.5424], ["O", "4g", 0.2501, 0.0735, 0.171], ["O", "4g", 0.289, 0.1272, 0.4159], ["O", "4g", 0.3626, 0.4442, 0.2868], ["O", "4g", 0.3838, 0.4403, 0.5419], ["O", "4g", 0.3999, 0.2125, 0.8929]]}}, "measured": ["Measured at an unlisted temperature: a = 11.230 Å, b = 7.080 Å, c = 12.951 Å and β = 119.57° (Boucher and Peacor, Zeitschrift für Kristallographie 126, 98, 1968; COD 9008141). The relaxed volume is 5.5% larger. In the measured cell, the relaxed fractional coordinates put every atom within 0.16 Å of its measured place."], "notes_on_the_results": {"notes": ["Relaxed PbSiO₃: space group P2/c, 60 atoms in the primitive cell, 15.75 Å³ per atom, 5.97 g/cm³", "Neighbours: Pb1 has 6 O (3 at 2.33 to 2.49 and 3 at 2.89 to 3.06 Å) [1 more O at 3.45 Å]. Pb2 has 4 O at 2.36 to 2.58 Å [PbO₄, all to one side, with angles of 74 to 168°; 1 more O at 3.04 Å]. Pb3 has 4 O (2 at 2.30, 1 at 2.49 and 1 at 2.51 Å) [PbO₄, all to one side, with angles of 74 to 156°]. Si1, Si2 and Si3 have 4 O at 1.61 to 1.67 Å [SiO₄ tetrahedron, angles 102 to 117°]. O1 has 2 Si at 1.65 Å (180° apart). O2 and O9 have 2 Si at 1.65 to 1.67 Å (130 to 131° apart). O3, O7, O8 and O10 have 1 Si at 1.63 to 1.65 Å and 2 Pb at 2.30 to 2.51 Å. O4 has 1 Si at 1.64 Å and 3 Pb (1 at 2.35, 1 at 2.58 and 1 at 2.89 Å). O5 has 2 Si at 1.66 and 1.67 Å (148° apart) and 1 Pb at 2.98 Å. O6 has 1 Si at 1.61 Å and 1 Pb at 2.30 Å (Si–O–Pb 134°). The shortest Si–Si distance is 3.02 Å, Pb–Si 3.42 Å and Pb–Pb 3.53 Å.", "Formation energy: −2.155 eV per atom, from fcc Pb (space group Fm-3m), Si (space group Fd-3m) and O₂ molecules.", "Magnetism: no moments survive from a start with parallel spins.", "Band gap (PBE): 3.18 eV, indirect, from a point near k = (0.03, 0.5, −0.4) to the zone-boundary point k = (0, 0.5, 0). At their nearest, the two edges' k-points lie 0.21 Å⁻¹ apart. The least direct gap is 3.21 eV, at a point near k = (0.01, 0.5, −0.13). Spin–orbit coupling, which is left out, may narrow this gap. In our tests on 186 insulators with lead, pooled over methods from PBE and r²SCAN to hybrids and G₀W₀, it took 0.3 eV off the gap in the median, and up to 1.4. Here k is in the reciprocal axes of the conventional cell."]}, "run_times": {"this_calculation": ["The learned potential PET-MAD, first guess at the structure, which DFT may not use (60 atoms): 14 s on 4 vCPUs (Intel Xeon).", "VASP, PBE single point, 2 runs (60 atoms): 4.6 min (9 k-points, spin-polarised, light settings) and 24 min (24 k-points) on 32 vCPUs (Intel Xeon).", "The learned potential PET-OMat, finite-difference Hessian to precondition DFT's relaxation (60 atoms): 24 s on 4 vCPUs (AMD EPYC).", "VASP, PBE relaxation (60 atoms, 9 k-points, 4 steps): 12 min on 32 vCPUs (Intel Xeon).", "VASP, PBE single point with band energies (60 atoms, 12 k-points, bands at 138 k-points): 2.5 h on 32 vCPUs (Intel Xeon).", "Together these used 103 vCPU-hours."]}}